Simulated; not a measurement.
{"property": "how strain changes a hop's barrier", "host": "wurtzite AlN", "formula": "AlN", "defect": "Be on a site of Al paired with a vacancy of Al", "symbol": "Be_Al–v_Al", "method": "Plane-wave PAW DFT, in a supercell of 160 sites with one k-point away from Γ, Gaussian smearing of 0.01 eV and no symmetry, at 0 K and without vibrations, dispersion or spin–orbit coupling. The starts are the lowest form and the highest saddle of the lowest path for long-range travel that a search with elastic bands had found in r²SCAN, without strain and with an older build. That path keeps the vacancy within 4.4 Å of the guest. r²SCAN relaxed the atoms to 0.005 eV/Å without strain, and to 0.01 at each strain of the series. The saddle, to twice those forces, came from a minimum-mode search that tested its curvature and order once but not its ends, and was mostly followed by relaxations across that mode and our own Newton steps along it. HSE06 and PBEsol each moved the atoms again, without strain. Each method has its own lattice and elastic constants, and its cutoff's middle is 570 eV in r²SCAN, 510 eV in HSE06 and 510 eV in PBEsol. Each relaxed cell was searched for lower electronic states. A strained one starts from the unstrained structure and magnetic order, so another form may come lower under strain. Dipoles come from the stress less the perfect supercell's, averaged over the defect's own symmetry. Charged formation energies have Kumagai and Oba's correction, with r²SCAN's static permittivity and its slope in the strain. Their dipoles take the band edge's own slope, in place of the program's estimated offset. A barrier is a plain difference of energies.", "known_error": "This kind missed its check against measurements. The main methods missed five measured migration volumes, all small, by 93% of their mean size on average. Only one was in a host with a gap, germanium, where r²SCAN has the right sign but over twice the size. No saddle's anisotropy was checked. A migration volume can depend on the supercell's size, mostly in oxides and Ge. In r²SCAN a larger supercell changed 13 of 77 migration volumes by over 10% and 0.5 Å³, with a median of 19% among those. Ten of them were among the 32 in oxides, and two among the five in Ge.", "definitions": "Strain and stress are positive in tension. The conventional cell's a lies along x and its b in the plane of x and y, and tensors are listed as xx, yy, zz, yz, xz and xy. The elastic dipole is minus the formation energy's slope in the strain, with the atoms' chemical potentials fixed. The relaxation volume is that energy's slope in the pressure, where 1 Å³ is 6.24 meV/GPa. It's the crystal's change of volume at a fixed number of sites. An atom's listed neighbours are only its nearest, and may leave out bonds that are over about a tenth longer. So these volumes and the series leave out the new site that a vacancy's atom may take elsewhere, which its formation volume and enthalpy would include. A charged defect's values depend on where its electrons go, and have the Fermi level tied to the valence band's top unless they name the conduction band. Where a strain splits either edge, dipoles and slopes take its mean. The barrier is the saddle's energy over the lowest form's, which needn't lie beside it, and leaves out the defect's formation. The migration dipole is the saddle's less the mean over the lowest form's orientations, and a positive migration volume means that pressure raises the barrier. Under biaxial strain the crystal is a film on the named plane with a free face, and under uniaxial stress a bar along the named direction with free sides, both by linear elasticity. Slopes are for the printed orientation under each equivalent plane or direction. The series takes at each sign the one that lowers the energy most, as if the defect could turn, and does so for the form and the saddle separately, so it gives the easiest copy of this hop, which needn't be enough for long-range travel. The barrier's slopes hold only while a strain splits the lowest form's orientations by less than kT.", "notes": ["The guest and the vacancy have formal charges of one sign, so the pair may not stay together.", "Another form lay within 0.15 eV of the lowest, and could fall below it under strain.", "At the charge -4: In the search this pair lay above its separated parts at every Fermi level, so it isn't bound, and would last only while they can't move.", "This charge needn't be the stable one at a given Fermi level.", "Without strain, one such path runs only within one plane, or any equivalent one, and the search found none as low that spreads further.", "In r²SCAN the correction for the charge's images gives +4 Å³ of the relaxation volume of the lowest form, which is less sure for that.", "In r²SCAN the correction for the charge's images gives +4 Å³ of the relaxation volume of the saddle, which is less sure for that."], "host_crystal": {"space_group": "P6_3mc", "a_b_c_Å": {"r²SCAN": [3.107, 3.107, 4.979], "HSE06": [3.105, 3.105, 4.968], "PBEsol": [3.113, 3.113, 4.982]}, "volume_per_atom_Å3": {"r²SCAN": 10.41, "HSE06": 10.37, "PBEsol": 10.45}, "bulk_modulus_GPa": {"r²SCAN": 210, "HSE06": 212, "PBEsol": 200}, "elastic_constants_in_r²SCAN_GPa": {"C11": 407, "C12": 137, "C13": 105, "C33": 383, "C44": 123, "C66": 135}, "band_gap_eV": {"r²SCAN": 4.91, "HSE06": 5.62, "PBEsol": 4.11}, "gap_under_pressure_meV_per_GPa": {"r²SCAN": 42.1, "HSE06": 43.7, "PBEsol": 41.2}}, "lowest_form": {"charge": -4, "net_spin_μB": 0, "structure_in_r²SCAN": {"point_group_within_0.1_Å": "m", "in_words": "One Be has 4 N at 1.82 to 1.87 Å, and lies on a site of Al, which in the perfect crystal has 4 neighbours at a mean 1.89 Å. A site of Al, which in the perfect crystal has 4 neighbours at a mean 1.89 Å, is empty, with 3 N at 2.09 to 2.11 Å and 1 N at 2.38 Å from its middle. The host's other largest moves are N by 0.48 Å.", "nearest_atoms_Å": ["Be 1.55 -0.90 1.26", "N 0.07 -1.78 0.68", "N 1.57 0.83 0.68", "N 1.56 -0.91 3.10", "N 3.08 -1.78 0.67", "N -3.27 1.89 -1.89", "N 0.20 1.88 -1.88", "N -1.53 -1.12 -1.89", "N -1.55 0.89 1.12"]}, "Bader_charges_and_volumes_in_r²SCAN": "Be +1.73 e and 1.7 Å³; the perfect host's Al +2.50 e and 3.7 Å³; the perfect host's N -2.50 e and 17.1 Å³", "elastic_dipole_eV": {"r²SCAN": [22.8, 22.3, -23.0, -0.1, 0.1, -0.4], "HSE06": [23.5, 23.0, -22.1, -0.1, 0.1, -0.4], "PBEsol": [21.6, 21.2, -23.9, -0.1, 0.1, -0.4]}, "relaxation_volume_Å3": {"r²SCAN": 4.2, "HSE06": 4.7, "PBEsol": 3.4}, "relaxation_volume_with_the_Fermi_level_at_the_conduction_band_Å3": {"r²SCAN": -22.8, "HSE06": -23.3, "PBEsol": -23.0}}, "saddle": {"charge": -4, "net_spin_μB": 0, "structure_in_r²SCAN": {"point_group_within_0.1_Å": "1", "in_words": "One Be has 4 N at 1.71 to 1.90 Å, and lies 0.18 Å from a site of Al, which in the perfect crystal has 4 neighbours at a mean 1.89 Å. One Al lies between the sites, with 2 N at 1.76 to 1.80 Å. A site of Al, which in the perfect crystal has 4 neighbours at a mean 1.89 Å, is empty, with 1 N at 1.84 Å and 3 N at 2.03 to 2.13 Å from its middle. A site of Al, which in the perfect crystal has 4 neighbours at a mean 1.89 Å, is empty, with 3 N at 1.95 to 2.08 Å and 1 N at 2.37 Å from its middle. The host's other largest moves are N by 0.46 Å.", "nearest_atoms_Å": ["Be 0.73 -1.69 -0.82", "Al -0.43 0.28 -0.07", "N 0.52 -1.57 0.86", "N 2.19 -2.47 -1.40", "N -1.05 1.17 1.33", "N 0.79 0.09 -1.38", "N -2.40 0.16 -1.30", "N -0.90 -2.46 -1.41", "N -0.90 3.08 -1.41", "N 2.33 1.25 1.04", "N 0.63 0.24 4.06"]}, "Bader_charges_and_volumes_in_r²SCAN": "Be +1.72 e and 1.6 Å³; Al +2.46 e and 4.5 Å³", "elastic_dipole_eV": {"r²SCAN": [21.2, 24.6, -23.7, 4.2, -6.5, 4.7], "HSE06": [21.6, 25.0, -23.1, 4.2, -6.6, 4.7], "PBEsol": [19.7, 22.7, -25.2, 4.0, -6.3, 4.3]}, "relaxation_volume_Å3": {"r²SCAN": 4.1, "HSE06": 4.4, "PBEsol": 2.9}, "relaxation_volume_with_the_Fermi_level_at_the_conduction_band_Å3": {"r²SCAN": -22.9, "HSE06": -23.6, "PBEsol": -23.5}}, "hop": {"largest_moves_between_its_ends": "Al by (-1.4, 0.8, -1.4) Å", "barrier_eV": {"r²SCAN": 2.13, "HSE06": 2.11, "PBEsol": 1.95}, "migration_dipole_eV": {"r²SCAN": [-1.3, 2.1, -0.6, 4.2, -6.5, 4.7], "HSE06": [-1.5, 1.8, -0.9, 4.2, -6.6, 4.7], "PBEsol": [-1.6, 1.4, -1.2, 4.0, -6.3, 4.3]}, "migration_volume_Å3": {"r²SCAN": 0.0, "HSE06": -0.2, "PBEsol": -0.4}, "slopes_of_the_barrier": {"meV_per_%_of_biaxial_strain": {"(0 0 1)": {"r²SCAN": -12, "HSE06": -8, "PBEsol": -5}}, "meV_per_%_of_strain_under_uniaxial_stress": {"[1 0 0]": {"r²SCAN": 18, "HSE06": 19, "PBEsol": 18}, "[1 1 0]": {"r²SCAN": -68, "HSE06": -67, "PBEsol": -60}, "[0 1 0]": {"r²SCAN": 38, "HSE06": 39, "PBEsol": 37}}}, "classical_rates_with_an_assumed_prefactor_of_1e13_per_s": {"at_400_°C": {"log10_of_hops_per_s": {"r²SCAN": -2.9, "HSE06": -2.8, "PBEsol": -1.6}, "factor_at_1_GPa_of_pressure": {"r²SCAN": 1.0, "HSE06": 1.0, "PBEsol": 1.0}, "range_of_the_methods_in_decades": 1.3}, "at_1000_°C": {"log10_of_hops_per_s": {"r²SCAN": 4.6, "HSE06": 4.6, "PBEsol": 5.3}, "factor_at_1_GPa_of_pressure": {"r²SCAN": 1.0, "HSE06": 1.0, "PBEsol": 1.0}, "range_of_the_methods_in_decades": 0.7}}}, "agreement_of_the_methods": "Each of the defect's volumes and slopes has 3 methods. Of the 8 that aren't close to zero, they agree on every sign, and their range is a median 9% of the largest size.", "series_in_r²SCAN": {"hydrostatic_pressure": {"volume_change_%": [-1.5, 0.0, 1.5], "pressure_GPa": [3.24, 0.0, -3.05], "lowest_form": {"mean_distance_from_Be_to_its_4_nearest_N_Å": [1.822, 1.836, 1.849], "mean_distance_from_an_empty_site_of_Al_to_its_neighbours_Å": [2.143, 2.17, 2.198]}, "saddle": {"mean_distance_from_Be_to_its_4_nearest_N_Å": [1.794, 1.806, 1.818], "mean_distance_from_an_empty_site_of_Al_to_its_neighbours_less_any_that_has_left_its_site_Å": [2.042, 2.062, 2.083]}, "barrier_eV": [2.126, 2.129, 2.126]}, "biaxial_strain_on_(0 0 1)": {"strain_%": [-2.0, -1.0, 0.0, 1.0, 2.0], "stress_GPa": [-10.58, -5.08, 0.0, 4.68, 8.97], "volume_change_per_unit_strain": 1.45, "lowest_form": {"mean_distance_from_Be_to_its_4_nearest_N_Å": [1.811, 1.823, 1.836, 1.848, 1.862], "mean_distance_from_an_empty_site_of_Al_to_its_neighbours_Å": [2.098, 2.135, 2.17, 2.199, 2.226]}, "saddle": {"mean_distance_from_Be_to_its_4_nearest_N_Å": [1.777, 1.791, 1.806, 1.822, 1.838], "mean_distance_from_an_empty_site_of_Al_to_its_neighbours_less_any_that_has_left_its_site_Å": [2.012, 2.037, 2.062, 2.086, 2.109]}, "barrier_eV": [2.125, 2.133, 2.129, 2.109, 2.075]}, "uniaxial_stress_along_[1 0 0]_unless_another_is_named": {"strain_%": [-1.0, 0.0, 1.0], "stress_GPa": [-3.56, 0.0, 3.39], "volume_change_per_unit_strain": 0.52, "lowest_form": {"direction": ["[1 1 0]", null, "[1 0 0]"], "mean_distance_from_Be_to_its_4_nearest_N_Å": [1.831, 1.836, 1.84], "mean_distance_from_an_empty_site_of_Al_to_its_neighbours_Å": [2.159, 2.17, 2.182]}, "saddle": {"direction": ["[0 1 0]", null, "[1 1 0]"], "mean_distance_from_Be_to_its_4_nearest_N_Å": [1.802, 1.806, 1.812], "mean_distance_from_an_empty_site_of_Al_to_its_neighbours_less_any_that_has_left_its_site_Å": [2.054, 2.062, 2.071]}, "barrier_eV": [2.094, 2.129, 2.063]}}, "run_times": ["r²SCAN relaxation and search for lower states of the perfect supercell, in the DFT code (160 atoms): 79 s on 8 vCPUs (AMD EPYC).", "r²SCAN relaxation and search for lower states, in the DFT code (159 atoms): 90 s on 8 vCPUs (AMD EPYC).", "r²SCAN relaxations and searches for lower states under strain of the perfect supercell, in the DFT code, 5 runs (160 atoms): 119 to 241 s each on 8 vCPUs (AMD EPYC).", "r²SCAN relaxations and searches for lower states under strain, in the DFT code (159 atoms): 926 s on 8 vCPUs (Intel Xeon).", "r²SCAN saddle search and search for lower states, in the DFT code (159 atoms): 413 s on 8 vCPUs (AMD EPYC).", "r²SCAN saddle searches and searches for lower states under strain, in the DFT code (159 atoms): 609 s on 8 vCPUs (AMD EPYC).", "HSE06 relaxation and search for lower states of the perfect supercell, in the DFT code (160 atoms): 27 s on one H200.", "HSE06 relaxation and search for lower states, in the DFT code (159 atoms): 20 s on one H200.", "HSE06 saddle search and search for lower states, in the DFT code (159 atoms): 21 s on one H200.", "PBEsol relaxation and search for lower states of the perfect supercell, in the DFT code (160 atoms): 36 s on 8 vCPUs (AMD EPYC).", "PBEsol relaxation and search for lower states, in the DFT code (159 atoms): 52 s on 8 vCPUs (AMD EPYC).", "PBEsol saddle search and search for lower states, in the DFT code (159 atoms): 69 s on 8 vCPUs (Intel Xeon)."]}